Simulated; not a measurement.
{"formula": "Fe6Si", "space_group": "R-3m", "property": "phonon-limited electrical resistivity", "method": {"name": "Harmonic phonons and their coupling to each spin's electrons by linear response in PBEsol, without spin–orbit coupling, and then the Boltzmann equation with the spins held in the ground state's order, whose result our own script scales to the converged plasma energies", "program": "dft", "known_error": "It leaves out magnons and disorder of the spins, and in our tests it gave 0.24 to 0.79 times the measured resistivities of seven magnets that are ordered at 300 K, and Fe's current a polarisation of 21%, against 77% measured in a film (arXiv:2412.20531)."}, "notes": ["The mesh of phonons stands for a supercell 13 Å wide.", "The resistivity that is given without an axis is the inverse of the conductivity's mean over directions, any mean free path is a mean too, and each plasma energy a root mean square.", "Magnons and disorder of the spins are left out. They add to the resistivity and mix the two spins' currents, the more so the nearer the ordering temperature is, which isn't calculated here.", "A magnet's phonons are interpolated plainly, with no correction from the mesh for the Fermi surface, which can put λ a fifth or more off.", "These numbers are for spins that are held in order, which can itself make directions differ. If the real crystal orders only below 300 K, or not at all, then at 300 K its current isn't polarised, and any disordered moments may scatter more than the phonons do.", "It's in PBEsol since we don't run r²SCAN's linear response on magnets.", "The remaining notes are on the crystal's structure and ground state.", "r²SCAN puts the magnetic metals Cr, Fe and Co too low in energy beside many of their compounds, so one that has been made can seem unstable, most of all where that element is among its competing phases.", "r²SCAN can give a metal moments that are too large, or that the real one lacks, and can choose the wrong order."], "caution": "Some of these results are doubtful; see the notes after them.", "structure": {"cell": {"a": 4.026, "c": 17.177}, "sites": [["Fe", "6c", 0, 0, 0.1437], ["Fe", "6c", 0, 0, 0.285], ["Fe", "6c", 0, 0, 0.4267], ["Si", "3a", 0, 0, 0]], "relaxed_in": "r²SCAN", "starting_structure": "a guess, made by putting other elements into another crystal's structure, and relaxing or resizing it with learned potentials"}, "values": {"resistivity_300K_microohm_cm": 26, "resistivity_by_axis_300K_microohm_cm": {"a": 20, "c": 58}, "current_weighted_mean_free_path_300K_nm": 5.5, "currents_spin_polarisation_towards_the_majority_percent": 18, "largest_size_of_that_polarisation_along_any_direction_percent": 64, "carriers_by_spin": {"majority": {"plasma_energy_eV": 2.9, "states_at_fermi_level_per_eV_per_atom": 0.67, "electron_phonon_coupling_lambda": 0.32, "transport_electron_phonon_coupling": 0.33}, "minority": {"plasma_energy_eV": 2.0, "states_at_fermi_level_per_eV_per_atom": 0.25, "electron_phonon_coupling_lambda": 0.26, "transport_electron_phonon_coupling": 0.23}}}, "ground_state": {"method": "r²SCAN", "program": "dft", "energy_above_hull_meV_per_atom": 3, "magnetic_order": "ferromagnetic"}, "notes_on_the_results": {"notes": ["The values aren't for the structure given, but for the one to which it relaxes again in PBEsol, where its volume is 6.5% smaller. The moments within its atoms' spheres are 24% below the ground state's, and its net moment is 11.64 μB per formula unit, against the ground state's 14.84.", "The current is shared between the spins by Ziman's formula, as if only phonons scattered, and no collision flipped a spin. Its polarisation is then +18% in the mean over directions, and runs from +9% to +64% with the direction.", "Any mean free path isn't scaled to the converged plasma energies, and its convergence wasn't checked. With an eighth of the points on the mesh for the Fermi surface, the resistivity differs by up to 1%. For any spin that carries much of the current, the full mesh's density of states is within 3% of the converged one. The phonons' own mesh wasn't refined. The phonons were calculated directly at none of the wavevectors that would double the primitive cell, so an instability there could be missed."]}, "run_times": {"this_property": ["PBEsol single point, 2 runs (7 atoms, spin-polarised): 3 s (108 k-points) and 12 s (1,323 k-points) on 4 vCPUs (AMD EPYC).", "PBEsol relaxation (7 atoms, 500 k-points, spin-polarised, 7 steps): 10 s on 4 vCPUs (AMD EPYC).", "PBEsol DFPT electron–phonon coupling with its ground state and Boltzmann resistivity (7 atoms, 675 k-points, 25-point q-mesh, 12,800-point fine k- and q-mesh, spin-polarised): 30 min on 60 vCPUs (AMD EPYC).", "Together these used 31 vCPU-hours."]}}